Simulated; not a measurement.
{"formula": "Y2Rh4GaGe3", "space_group": "P-4m2", "property": "orbital make-up of the electronic states", "method": {"name": "r²SCAN, with Löwdin's projections of the states", "program": "our DFT code", "known_error": "In our tests on 61 crystals, our DFT code and VASP agreed within 0.05 eV on a centre and 1 point on a share nine times in ten, but another choice of orbitals often changes a share by 10 to 60% of itself, and typically moves a centre by 0.1 eV, or by 0.3 for an early metal's d and 0.7 for a metal's p."}, "notes": ["Our DFT code projects the states on free atoms' orbitals, made orthogonal by Löwdin's method, and our own script averages over energy, so counts and shares are approximate.", "A shell's centre is the mean energy of the middle 80% of its filled states, over all its element's atoms, and its marks are the means around their 10% and 90% points. Its count includes its share of the bonds, so a formally empty shell has one too.", "Energies are from the Fermi level, and states are counted down to −12 eV, or −17 for Y 4d, Ga 4s, Ga 4p, Ge 4s and Ge 4p. A shell may have gaps between its marks, so its centre is a mean and needn't be a level. Weight in a distant band can pull a mark far out, and the centre too.", "Densities of states are of both spins, and are converged to about 5%, except beside narrow peaks and in dips. Those at the Fermi level are averaged over about 0.1 eV, so beside a steep edge they take in its tail.", "The rest of the states lies in shells that aren't named, such as most elements' outer s, or in no orbital, as between the atoms. Most metals' empty p shells aren't projected on, so their neighbours' counts and shares take in part of that weight.", "The d shell of Y is wide enough to take in part of the neighbours' states, so its weight in the filled states and at the Fermi level can be too high."], "values": {"filled_shells": {"Y 4d": {"electrons_per_atom": 1.9, "centre_eV": -2.65, "lower_mark_eV": -7.6, "upper_mark_eV": -0.3}, "Rh 4d": {"electrons_per_atom": 8.4, "centre_eV": -2.89, "lower_mark_eV": -4.9, "upper_mark_eV": -1.3}, "Ga 4s": {"electrons_per_atom": 1.1, "centre_eV": -7.06, "lower_mark_eV": -9.6, "upper_mark_eV": -2.8}, "Ga 4p": {"electrons_per_atom": 2.1, "centre_eV": -3.51, "lower_mark_eV": -8.3, "upper_mark_eV": -0.5}, "Ge 4s": {"electrons_per_atom": 1.3, "centre_eV": -9.48, "lower_mark_eV": -10.5, "upper_mark_eV": -5.0}, "Ge 4p": {"electrons_per_atom": 2.8, "centre_eV": -3.71, "lower_mark_eV": -5.7, "upper_mark_eV": -0.8}}, "states_at_the_fermi_level_per_eV_per_atom": 0.65, "mean_states_per_eV_per_atom_in_ranges_from_the_fermi_level": {"−1.5 to 0 eV": 0.5, "−0.3 to 0 eV": 0.58, "0 to 0.3 eV": 0.54, "0 to 1.5 eV": 0.47}, "shares_at_the_fermi_level_percent": {"Rh 4d": 33, "Y 4d": 28, "Ge 4p": 21, "Ga 4p": 8, "Ge 4s": 3, "Ga 4s": 1, "the rest": 7}, "states_at_the_fermi_level_per_eV_per_atom_of_its_element": {"Y 4d": 0.9, "Rh 4d": 0.54, "Ga 4s": 0.041, "Ga 4p": 0.53, "Ge 4s": 0.057, "Ge 4p": 0.45}}, "structure": {"cell": {"a": 4.164, "c": 10.101}, "sites": [["Y", "2g", 0, 0.5, 0.2532], ["Rh", "1a", 0, 0, 0], ["Rh", "1b", 0.5, 0.5, 0], ["Rh", "2g", 0, 0.5, 0.6328], ["Ga", "1c", 0.5, 0.5, 0.5], ["Ge", "1d", 0, 0, 0.5], ["Ge", "2g", 0, 0.5, 0.8697]], "relaxed_in": "r²SCAN", "starting_structure": "a calculated one from the Alexandria database"}, "ground_state": {"method": "r²SCAN", "program": "our DFT code", "energy_above_hull_meV_per_atom": 24, "magnetic_order": "none"}, "notes_on_the_results": {"notes": ["Within 1.5 eV of the Fermi level the density of states, per eV and atom and averaged over about 0.1 eV, is highest (0.65) at +0.85 eV. Within 1.5 eV of the Fermi level it is lowest (0.30) at +1.35 eV."]}, "run_times": {"this_property": ["Our DFT code, r²SCAN single point with density of states (10 atoms, 324 k-points, 1,792-point k-mesh for the density of states): 32 s on 16 vCPUs (AMD EPYC)."]}}